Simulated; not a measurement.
{"formula": "MgV6O5F19", "space_group": "P1", "property": "altermagnetism and spin splitting", "method": {"name": "r²SCAN+U+rVV10 (U = 1 eV on V)", "program": "dft", "known_error": "Its classing of a given order agreed with a second analysis for all 137 antiferromagnets in our tests, so it is as sure as the calculated order and structure."}, "notes": ["In the calculated order, spins are opposed in all of the V1–V5 pairs at 4.91 Å and in all of the V1–V6 pairs at 4.93 Å. An element's sites are numbered as they come in the structure. The real crystal's pattern can be another.", "The remaining notes are on the crystal's structure and ground state.", "In our tests on five chlorides and bromides, the gap in r²SCAN with a U was up to 1.5 eV too narrow. We have tested no fluoride, whose gap may be several eV too narrow.", "r²SCAN+U+rVV10 can choose the wrong magnetic order, or give one to a crystal that really has none.", "A U can give moments to a compound with one d electron that really has none, as it does the metal SrVO₃, and VO₂, whose ions really pair."], "caution": "The crystal's structure or ground state is in some doubt; see the notes after the results.", "values": {"is_altermagnet": false, "largest_spin_moment_within_a_sphere_μB": 0.73}, "structure": {"cell": {"a": 5.367, "b": 5.298, "c": 13.321, "alpha": 78.28, "beta": 90.05, "gamma": 89.66}, "sites": [["Mg", "1a", 0.0123, 0.0062, -0.0171], ["V", "1a", 0.2468, 0.4666, 0.4823], ["V", "1a", 0.3241, 0.1655, 0.1629], ["V", "1a", 0.324, 0.8523, 0.802], ["V", "1a", 0.7289, 0.9395, 0.4804], ["V", "1a", 0.757, 0.6445, 0.1639], ["V", "1a", 0.7567, 0.371, 0.801], ["O", "1a", 0.5429, 0.9505, 0.158], ["O", "1a", 0.4784, 0.5762, 0.799], ["O", "1a", 0.4804, 0.4385, 0.1659], ["O", "1a", 0.5432, 0.065, 0.8044], ["O", "1a", 0.5568, 0.6986, 0.474], ["F", "1a", 0.0375, 0.7836, 0.475], ["F", "1a", -0.031, 0.3715, 0.1558], ["F", "1a", 0.0492, 0.1303, 0.8296], ["F", "1a", 0.2269, 0.0716, 0.2886], ["F", "1a", 0.2582, 0.7756, 0.942], ["F", "1a", 0.28, 0.4638, 0.6118], ["F", "1a", 0.252, 0.2416, 0.0234], ["F", "1a", 0.2197, 0.9409, 0.6769], ["F", "1a", 0.273, 0.5464, 0.3503], ["F", "1a", 0.4486, 0.1707, 0.4898], ["F", "1a", 0.7413, 0.1022, 0.3533], ["F", "1a", 0.7999, 0.3886, 0.6727], ["F", "1a", 0.7572, 0.7387, 0.0214], ["F", "1a", 0.7524, 0.2704, 0.9436], ["F", "1a", 0.7996, 0.6324, 0.292], ["F", "1a", 0.7484, 0.9209, 0.6117], ["F", "1a", 0.9634, 0.2803, 0.4883], ["F", "1a", 0.966, 0.6403, 0.8121], ["F", "1a", 1.0485, 0.883, 0.1358]], "relaxed_in": "r²SCAN+U+rVV10 (U = 1 eV on V)", "starting_structure": "a calculated one from the Materials Project"}, "ground_state": {"method": "r²SCAN+U+rVV10", "program": "dft", "energy_above_hull_meV_per_atom": 39, "magnetic_order": "antiferromagnetic"}, "notes_on_the_results": {"notes": ["It isn't an altermagnet, since a translation takes one spin's atoms to the other's, which makes the two spins' bands the same at every k-point. None of the orders that were searched is one.", "The remaining notes are on the crystal's structure and ground state.", "The crystal's relaxation moved far from the starting structure."]}}